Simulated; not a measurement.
{"property": "core-level binding energies and their shifts (XPS)", "surface": "amorphous SiO₂ with 4.1 OH per nm²", "species": "GaMe3 (trimethylgallium), adsorbed whole. Its Ga is near enough to the surface's O for a long or partial bond.", "structure_from": "r²SCAN+rVV10 in our DFT code relaxed it, after a search with a learned potential. It's the lowest structure found in which the adsorbate stays whole, and its reactions, which may lead lower, weren't searched for. In that functional it lies at -0.80 eV from the clean slab and the free adsorbate.", "series": ["Core levels after adsorption of compounds of Ga on amorphous SiO₂ with 4.1 OH per nm², changing the ligands", "Core levels after adsorption of the compounds MMe3 on amorphous SiO₂ with 4.1 OH per nm², changing the central atom M", "Core levels after adsorption of GaMe3 on hydroxylated amorphous oxides, changing the oxide", "Core levels after adsorption of GaMe3 on hydroxylated SiO₂, changing its form and face", "Core levels after adsorption of GaMe3 on the metals, nitrides and oxides that meet in selective deposition, changing the surface", "Core levels after adsorption of GaMe3 on amorphous SiO₂, changing how the surface is ended"], "slab": "The slab was cut from a glass that the learned potential PET-MAD-S 1.6 quenched from the melt, and that r²SCAN+rVV10 relaxed to zero stress. Its lower part is held, and the cut bonds there are capped with H or OH. That potential chose which silanols to condense, and annealed the top, and r²SCAN+rVV10 then chose among several forms. Here its cell has 60 O, 29 Si, 21 H, Ga and 3 C in all, on 1.45 nm², which makes 0.69 of the added species per nm². This is one patch of 1.5 nm² of one glass, whose sites differ from each other and from other patches'. It has strained small rings, and hollows about 5 Å deep. The clean face is metastable, as a rearranged form of a slab of 101 atoms lies about 1.6 eV lower in r²SCAN+rVV10.", "definition": "A binding energy is the energy that takes one electron out of that atom's core shell, with the other electrons relaxed and the nuclei held, as in the main line of an X-ray photoelectron spectrum (XPS). It counts from the clean face's vacuum level, with the substrate's own lines held where they are on the clean face, as spectra are aligned in practice. A measured spectrum counts from the sample's Fermi level, and so lies several eV lower, so it's the distances between the lines here, the substrate's included, that compare with one. A shift is this line less the other, so that a positive one is a higher binding energy. Its initial-state part is the change in the depth of the shell's Kohn–Sham level without a hole, and its final-state part is the rest, which is negative where the hole is better screened. Satellites, multiplets and vibrations are left out.", "method": "Plane-wave PAW DFT in VASP 6.6.1, in r²SCAN, HSE06 and PBEsol, all on that one structure, with a cutoff of 450 eV, real-space projectors, Gaussian smearing of 0.05 eV, the Γ point, and the Coulomb kernel cut off across the vacuum. The PAW files are O, Si_GW, H, Ga_d and C. Each energy is the difference of two self-consistent total energies, with and without the hole (ΔSCF). The hole is spherical and has no spin, and the rest of the core is frozen. The runs have no spin. The electron leaves the slab. Our own classical correction turns the thin slab, with a hole in every cell, into a thick solid with one hole. It treats the hole as a charge in a layered dielectric (after Komsa and Pasquarello, Phys. Rev. Lett. 110, 095505, 2013), whose permittivity is the slab's own answer to a field in r²SCAN. With a hole the bands' fillings are held, with few or no empty bands, so VASP's warnings of too few bands and of their order are expected. The energy is minimised until a step gains under 3 meV, or for at most 16 steps (twice, if those still gain over 30), in PBEsol from the ground state's orbitals, and then in each other functional from the last one's. That aims at the state which grows out of the ground state, though where the hole pulls an empty level down, electrons can drift into it. Charges are Bader's, from critic2, and count the hole's own. They're only a rough guide to a shift, since a hole makes its atom's basin swell, and the border between two atoms of one element moves easily. So a species' gain of Bader electrons overstates what the hole draws from the slab, most of all where its atom is bonded to the surface. A bond here is a distance within about 0.4 Å of the sum of two covalent radii.", "scale": "The calculation gives only differences, so each functional is made to match one measured line of each element, which no shift depends on: Ga 2p3/2 at 1116.4 eV from the Fermi level in gallium (as given by the X-Ray Data Booklet), with HSE06 made to match r²SCAN on GaMe3 gas instead; C 1s at 290.84 eV in CH4 gas (as given by Wang and Chong, 2025); O 1s at 539.9 eV in H2O gas (as given by Ozaki et al., 2016); Si 2p3/2 at 107.1 eV in SiH4 gas (our estimate from the 107.3 eV that Ozaki et al., 2016 give for Si 2p, which we take for the doublet's centre). ", "known_errors": "Our lab check was on OH, water and small molecules on oxides, half of them on TiO₂. r²SCAN missed 14 measured shifts between two lines of one element in one sample by 0.30 eV on average, or 11% of their mean size (HSE06 by 0.31 eV and PBEsol by 0.29 eV), and by 1.1 at most, and had the right sign in 14 of the 14 of 0.2 eV or more. It missed 4 distances between lines of unlike elements by 0.34 eV on average, or 0.16% (HSE06 by 0.26 eV and PBEsol by 0.53 eV), and by 0.5 at most. That met our own marks. It had no case like this one, with such a species on this sort of substrate, so these values' errors may be larger. The scale of Ga is set in a metallic crystal, and carries over to other materials less well. On such scales r²SCAN's binding energies of gases were off from measurements by -0.1 to +0.1 eV for Sn, -1.2 to -0.3 eV for Ti, -1.1 to -0.3 eV for Cr, +0.3 to +0.4 eV for Fe and +0.2 to +0.9 eV for Co (at most 0.3%), and no other element was tested. A distance between such a line and another element's has that error too, and shifts between like compounds should be surer. On the molecules by which we chose the PAW files, r²SCAN's shifts differed on average from those of all-electron PySCF, whose whole core relaxes, by 0.04 eV for Ga (2%; 4 molecules; 0.29 eV in the final-state part alone), 0.05 eV for C (1%; 10 molecules; 0.03 eV in the final-state part alone), 0.03 eV for O (2%; 8 molecules; 0.05 eV in the final-state part alone) and 0.18 eV for Si (7%; 6 molecules; 0.11 eV in the final-state part alone). In tests on a few insulators and semiconductors, a line moved by 0.03 eV on average and 0.16 at most with the holes twice as far apart, at the same coverage (21 holes, in PBEsol); by 0.03 eV on average and 0.10 at most with a thicker slab (9 holes, in PBEsol); by 0.01 eV on average and 0.08 at most with a finer k-mesh (15 holes, in PBEsol); by 0.03 eV on average and 0.13 at most with a cutoff of 600 eV and exact projectors (9 holes, in r²SCAN). Between our thin slabs of one compound, the distance of the substrate's own lines from each other varies by up to about 0.4 eV (0.7 in SrTiO₃). No shift of a surface species from a free molecule was checked against measurements, and such a one also has the error of the face's vacuum level. The lines are for this coverage, and include the field of the species in the other cells. In three PBEsol tests outside metals, a quarter of the coverage moved a line by 0.14 to 0.37 eV, or 14 to 27% of the species' change to the vacuum level. A line also depends on its structure: bonds 0.02 Å shorter moved one molecule's Hf 4f by 0.22 eV.", "substrate": {"about": "Its own lines are of a hole on one atom near the clean slab's middle, which is only 5 Å under its outermost atoms, moved by their initial-state shifts to the mean of that element's atoms there.", "binding_energy_eV": {"Si 2p3/2": {"r²SCAN": 108.86, "HSE06": 108.91, "PBEsol": 108.59}, "O 1s": {"r²SCAN": 538.2, "HSE06": 538.17, "PBEsol": 538.16}}, "standard_deviation_of_those_atoms'_levels_in_r²SCAN_eV": {"Si": 0.18, "O": 0.16}, "electronic_permittivity_in_the_slab's_middle_in_r²SCAN": 2.3, "change_of_the_vacuum_level_from_the_clean_face's_in_r²SCAN_eV": -0.15}, "lines": [{"line": "Ga 2p3/2", "atom": "Ga1", "which_is": "Ga in GaMe3 (which has no bond to the surface), bonded to 3 C", "atoms_like_it_with_itself": 1, "bond_lengths_ang": {"C": [1.96, 1.98, 1.98]}, "height_over_the_clean_face's_outermost_heavy_atom_ang": 1.0, "binding_energy_eV": {"r²SCAN": 1122.25, "HSE06": 1122.24, "PBEsol": 1122.11}, "shifts": [{"from": "free GaMe3's Ga bonded to 3 C", "eV": {"r²SCAN": -0.91, "HSE06": -0.92, "PBEsol": -0.96}, "initial-state_part_in_r²SCAN_eV": -0.14, "final-state_part_in_r²SCAN_eV": -0.77}], "in_r²SCAN": {"bader_charge_without_and_with_the_hole_e": [1.32, 1.6], "species'_gain_of_bader_electrons_with_the_hole": 0.11, "correction_for_the_hole's_images_already_included_eV": 2.46}}, {"line": "C 1s", "atom": "C2", "which_is": "C in GaMe3 (which has no bond to the surface), bonded to 3 H and Ga", "atoms_like_it_with_itself": 1, "bond_lengths_ang": {"H": [1.09, 1.09, 1.09], "Ga": [1.96]}, "height_over_the_clean_face's_outermost_heavy_atom_ang": 1.7, "binding_energy_eV": {"r²SCAN": 288.77, "HSE06": 288.78, "PBEsol": 288.83}, "shifts": [{"from": "free GaMe3's C bonded to 3 H and Ga", "eV": {"r²SCAN": -0.81, "HSE06": -0.81, "PBEsol": -0.84}, "initial-state_part_in_r²SCAN_eV": -0.14, "final-state_part_in_r²SCAN_eV": -0.67}], "in_r²SCAN": {"bader_charge_without_and_with_the_hole_e": [-0.45, -1.25], "species'_gain_of_bader_electrons_with_the_hole": 0.07, "correction_for_the_hole's_images_already_included_eV": 2.52}}, {"line": "C 1s", "atom": "C3", "which_is": "C in GaMe3 (which has no bond to the surface), bonded to 3 H and Ga", "atoms_like_it_with_itself": 2, "bond_lengths_ang": {"H": [1.09, 1.09, 1.09], "Ga": [1.98]}, "height_over_the_clean_face's_outermost_heavy_atom_ang": 1.2, "binding_energy_eV": {"r²SCAN": 289.11, "HSE06": 289.13, "PBEsol": 289.16}, "shifts": [{"from": "free GaMe3's C bonded to 3 H and Ga", "eV": {"r²SCAN": -0.46, "HSE06": -0.46, "PBEsol": -0.51}, "initial-state_part_in_r²SCAN_eV": 0.28, "final-state_part_in_r²SCAN_eV": -0.74}], "in_r²SCAN": {"bader_charge_without_and_with_the_hole_e": [-0.32, -1.21], "species'_gain_of_bader_electrons_with_the_hole": 0.08, "correction_for_the_hole's_images_already_included_eV": 2.47}}], "agreement_of_the_functionals": {"shifts_whose_sign_they_agree_on": 3, "shifts_whose_sign_they_disagree_on": 0, "their_mean_span": "0.04 eV, or 6% of the shifts' mean size"}, "structure": {"about": "In Å, with z along the outward normal. The atoms with lines are numbered, and the rest of the species and the slab's nearest atoms follow.", "cell_ang": [[12.048, 0.0, 0.0], [-0.184, 12.041, 0.0], [0.0, 0.0, 23.0]], "atoms": ["Ga1 0.00 0.00 0.00", "C2 -1.43 1.15 0.69", "C3 1.87 0.64 0.13", "C -0.25 -1.96 -0.15", "H -0.99 -2.13 -0.94", "H -0.61 -2.41 0.78", "H 0.71 -2.40 -0.41", "H 2.35 0.22 1.02", "H 1.87 1.73 0.21", "H 2.46 0.31 -0.73", "H -1.30 2.19 0.40", "H -2.42 0.82 0.38", "H -1.39 1.10 1.78", "H -0.18 -3.86 -1.11", "H 3.53 2.29 -0.70", "O -0.25 0.29 -2.25", "O 0.04 -4.65 -1.62", "O 2.31 -3.40 -2.31", "O -2.83 0.59 -2.27", "O 3.68 2.86 -1.46", "H 0.59 0.28 -2.74", "O 2.95 1.09 -3.34", "O -1.38 2.74 -2.32", "O 1.16 2.90 -2.42", "Si 2.72 2.62 -2.74", "O -0.26 4.72 -1.05", "Si 1.23 -4.56 -2.73", "Si -1.47 1.23 -2.83", "Si -0.18 3.84 -2.37"]}, "run_times": ["the ground state of a slab in VASP, in PBEsol and then r²SCAN and then HSE06, with its answer to a field (114 atoms): 1,014 s on 16 vCPUs (AMD EPYC).", "a core hole of a slab in VASP, in PBEsol and then r²SCAN and then HSE06, 3 runs (114 atoms): 458 to 651 s each on 16 vCPUs (AMD EPYC, Intel Xeon)."]}